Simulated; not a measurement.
{"formula": "TiCoRuAl", "space_group": "F-43m", "property": "Seebeck coefficient against doping and temperature", "of": {"carriers": "electrons"}, "method": {"name": "Boltzmann equation at a constant relaxation time, on r²SCAN's bands with spin–orbit coupling", "program": "The DFT code and BoltzTraP2 26.3.1", "known_error": "In our tests on six undoped semimetals at 300 K, it had the wrong sign in four, and missed the measured coefficients by 9 to 177 μV/K. In later tests with the DFT code on ScAs and WSi₂, whose bands overlap by over 1 eV, it had the right signs, and missed their small coefficients by up to 7 μV/K. In our tests on 18 doped crystals with gaps under 1 eV in r²SCAN, it missed 76 measured coefficients by 24 μV/K in the median, and nine in ten by under 100."}, "notes": ["BoltzTraP2 interpolated the bands from 197 k-points that symmetry leaves distinct, and misses further points near the edges by about 2 meV.", "In an intermetallic compound of a transition metal, HSE06 can make the gap far too wide.", "Each mass is that of one parabolic band with as many electrons and the same conductivity or Seebeck coefficient. Those are of the electrons alone, and count the undoped crystal's own among them.", "While one sign of carrier conducts, the coefficient depends on how the relaxation time changes with energy, and not on its length. The second set of values has scattering in proportion to the density of states, which in doped crystals missed measurements by more, nearly always falling short, and sometimes had the wrong sign.", "Doping only moves the Fermi level in the static crystal's bands, which is crude at 10²¹ per cm³. Phonon drag and polarons are left out, and whether the crystal can be so doped or so heated isn't calculated.", "The remaining notes are on the crystal's structure and ground state.", "In an intermetallic compound, boride, carbide or silicide of a transition metal, the gap in r²SCAN can be too wide as well as too narrow."], "caution": "Some of these results are doubtful; see the notes after them.", "values": {"net_doping_per_cm3": [1e+18, 1e+19, 1e+20, 1e+21], "seebeck_coefficient_microvolt_per_K": {"300 K": [-65, -325, -244, -75], "600 K": [-1, -31, -209, -132], "900 K": [12, 4, -75, -164]}, "seebeck_coefficient_with_scattering_by_density_of_states_microvolt_per_K": {"300 K": [222, 69, -200, -48], "600 K": [146, 144, 50, -84], "900 K": [117, 117, 107, -58]}, "conductivity_over_relaxation_time_1e18_per_ohm_m_s": {"300 K": [0.5, 0.78, 6.1, 51], "600 K": [4.7, 4.7, 6.7, 44], "900 K": [12, 12, 12, 38]}, "undoped_seebeck_coefficient_microvolt_per_K": {"300 K": -12, "600 K": 3, "900 K": 13}, "undoped_seebeck_coefficient_with_scattering_by_density_of_states_microvolt_per_K": {"300 K": 226, "600 K": 147, "900 K": 117}, "undoped_conductivity_over_relaxation_time_1e18_per_ohm_m_s": {"300 K": 0.5, "600 K": 4.7, "900 K": 12}, "undoped_carriers_of_each_sign_per_cm3": {"300 K": 3.3e+18, "600 K": 3.6e+19, "900 K": 1.1e+20}, "fermi_level_above_the_conduction_band_bottom_eV": {"300 K": [-0.1, -0.07, -0.01, 0.09], "600 K": [-0.14, -0.13, -0.07, 0.07], "900 K": [-0.16, -0.16, -0.13, 0.03]}, "conductivity_mass_in_electron_masses": {"300 K": [0.45, 0.45, 0.46, 0.56], "600 K": [0.55, 0.55, 0.56, 0.64], "900 K": [0.68, 0.68, 0.68, 0.76]}, "seebeck_mass_in_electron_masses": {"300 K": [3.1, 3.1, 3.0, 2.6], "600 K": [2.8, 2.8, 2.7, 2.6], "900 K": [2.7, 2.7, 2.7, 2.6]}, "highest_power_factor_over_relaxation_time_1e10_W_per_m_K2_s": {"300 K": 43, "600 K": 80, "900 K": 100}, "doping_at_that_power_factor_per_cm3": {"300 K": 3e+20, "600 K": 7e+20, "900 K": 1e+21}, "seebeck_coefficient_at_that_power_factor_microvolt_per_K": {"300 K": -165, "600 K": -159, "900 K": -164}, "gap_of_these_bands_eV": 0.14}, "structure": {"cell": {"a": 5.917}, "sites": [["Ti", "4a", 0, 0, 0], ["Co", "4c", 0.25, 0.25, 0.25], ["Ru", "4d", 0.75, 0.75, 0.75], ["Al", "4b", 0.5, 0.5, 0.5]], "relaxed_in": "r²SCAN", "starting_structure": "a calculated one, made by putting other elements into a structure from the Materials Project or the Crystallography Open Database and relaxing it with the learned potential PET-OMat"}, "ground_state": {"method": "r²SCAN", "program": "dft", "energy_above_hull_meV_per_atom": 0, "magnetic_order": "none"}, "notes_on_the_results": {"notes": ["The undoped crystal's own electrons and holes change the coefficient by 10 μV/K or more up to 10¹⁹ per cm³ at 300 K, up to 10²⁰ at 600 K and up to 10²¹ at 900 K, and the second set's often at heavier doping and lower temperature too. Those values, of which some even have their sign reversed, hang on the gap, and on giving electrons and holes the same relaxation time. HSE06 gives these bands a gap of 0.80 eV.", "The bands have a gap of 0.14 eV, against a gap of 0.15 eV without spin–orbit coupling. A narrow gap or an overlap can change much with the method, and these results with it.", "Within 0.3 eV of their bottom, the conduction bands have minima at Γ (one valley, shared by 2 bands).", "The undoped values hang on the gap, and the coefficient above all on the assumption that electrons and holes have the same relaxation time. At 300 K the two sets disagree even in its sign, so the bands alone don't settle it.", "The highest power factor is sought among the dopings of 10¹⁷ to 10²¹ per cm³ that give the coefficient the carriers' own sign, and leave the Fermi level within 0.5 eV of the gap. At 900 K it is still rising at one of those limits."]}, "run_times": {"this_property": ["r²SCAN+SOC single point with band energies, 4 runs (4 atoms, 7×7×7 k-mesh): from 8 s (bands at 35 k-points) to 13 s (bands at 83 k-points) on 4 vCPUs (AMD EPYC), summing to 41 s.", "BoltzTraP2, band interpolation and Boltzmann transport (4 atoms, 12 bands, 197 irreducible k-points): 26 s on 4 vCPUs (AMD EPYC).", "BoltzTraP2, band interpolation and search for valleys (4 atoms, 12 bands, 197 irreducible k-points): 32 s on 4 vCPUs (AMD EPYC).", "Together these used 6.6 vCPU-minutes."]}}